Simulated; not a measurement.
{"formula": "LaFeBN", "space_group": "P4/nmm", "property": "plasma frequency and Fermi velocity", "method": {"name": "r²SCAN", "program": "The DFT code and BoltzTraP2 26.3.1", "known_error": "In our tests on 28 metals, its plasma frequencies missed the measured ones by 13% in the median and were mostly too high, most of all in the magnets Fe and FeSn, at 1.7 and 2.6 times the measured."}, "notes": ["BoltzTraP2 interpolated the bands from 255 irreducible k-points. The sums over the Fermi surface are at 300 K, without spin–orbit coupling. The plasma frequency is Drude's, unscreened. All electrons are taken to have one mean free path λ, which isn't calculated. Correlations that make electrons heavier are left out.", "These are the figures of the magnetic order that is given, and can change much with that order.", "The remaining notes are on the crystal's structure and ground state.", "r²SCAN can give a metal moments that are too large, or that the real one lacks, and can choose the wrong order.", "r²SCAN puts the magnetic metals Cr, Fe and Co too low in energy beside many of their compounds, so this crystal's energy above the hull may be too high."], "structure": {"origin_choice": 2, "cell": {"a": 3.652, "c": 8.02}, "sites": [["La", "2c", 0.25, 0.25, 0.3283], ["Fe", "2a", 0.75, 0.25, 0], ["B", "2c", 0.25, 0.25, 0.8348], ["N", "2c", 0.25, 0.25, 0.6539]], "relaxed_in": "r²SCAN", "starting_structure": "a calculated one from the Alexandria database"}, "values": {"plasma_frequency_eV": 2.65, "rms_fermi_velocity_1e5_m_per_s": 3.52, "resistivity_times_mean_free_path_1e-16_ohm_m2": 25.4, "lowest_plasma_frequency_eV": 1.57, "highest_plasma_frequency_eV": 3.05, "resistivity_times_mean_free_path_along_best_axis_1e-16_ohm_m2": 19.3, "resistivity_times_mean_free_path_along_worst_axis_1e-16_ohm_m2": 68.8}, "ground_state": {"method": "r²SCAN", "program": "dft", "energy_above_hull_meV_per_atom": 83, "magnetic_order": "antiferromagnetic"}, "notes_on_the_results": {"notes": ["The plasma frequency is 3.05 eV in the ab plane and 1.57 along c, with a root mean square of 2.65. On their own k-mesh, these sums have 0.29 states per eV and atom at the Fermi level.", "The resistivity times λ is 19.3 × 10⁻¹⁶ Ω m² in the ab plane and 68.8 along c, with a harmonic mean of 25.4."]}, "run_times": {"this_property": ["r²SCAN single point with band energies, 5 runs (16 atoms, 392 k-points, spin-polarised): from 17 s (bands at 45 k-points) to 58 s (bands at 320 k-points) on 16 vCPUs (AMD EPYC), summing to 3.1 min.", "BoltzTraP2, band interpolation and Boltzmann transport, 3 runs (16 atoms, 12 bands): from 3 s (45 irreducible k-points) to 4 s (255 irreducible k-points) on 4 vCPUs (Intel Xeon), summing to 11 s.", "Together these used 51 vCPU-minutes."]}}